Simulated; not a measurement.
{"formula": "ScCo2P2", "space_group": "I4/mmm", "property": "plasma frequency and Fermi velocity", "method": {"name": "r²SCAN", "program": "The DFT code and BoltzTraP2 26.3.1", "known_error": "In our tests on 28 metals, its plasma frequencies missed the measured ones by 13% in the median and were mostly too high, most of all in the magnets Fe and FeSn, at 1.7 and 2.6 times the measured."}, "notes": ["BoltzTraP2 interpolated the bands from 3672 irreducible k-points. The sums over the Fermi surface are at 300 K, without spin–orbit coupling. The plasma frequency is Drude's, unscreened. All electrons are taken to have one mean free path λ, which isn't calculated. Correlations that make electrons heavier are left out.", "These are the figures of the magnetic order that is given, and can change much with that order.", "The remaining notes are on the crystal's structure and ground state.", "r²SCAN puts the magnetic metals Cr, Fe and Co too low in energy beside many of their compounds, so one that has been made can seem unstable, most of all where that element is among its competing phases.", "r²SCAN can give a metal moments that are too large, or that the real one lacks, and can choose the wrong order."], "structure": {"cell": {"a": 3.731, "c": 9.099}, "sites": [["Sc", "2a", 0, 0, 0], ["Co", "4d", 0, 0.5, 0.25], ["P", "4e", 0, 0, 0.3768]], "relaxed_in": "r²SCAN", "starting_structure": "a calculated one from the Open Quantum Materials Database"}, "values": {"plasma_frequency_eV": 3.13, "rms_fermi_velocity_1e5_m_per_s": 3.85, "resistivity_times_mean_free_path_1e-16_ohm_m2": 20.8, "lowest_plasma_frequency_eV": 3.0, "highest_plasma_frequency_eV": 3.39, "resistivity_times_mean_free_path_along_best_axis_1e-16_ohm_m2": 19.7, "resistivity_times_mean_free_path_along_worst_axis_1e-16_ohm_m2": 21.5}, "ground_state": {"method": "r²SCAN", "program": "dft", "energy_above_hull_meV_per_atom": 9, "magnetic_order": "antiferromagnetic"}, "repeats": [{"of": "a sum over the Fermi surface", "report": ["It gave no result. It was stopped before it finished."], "run_times": {"this_calculation": ["BoltzTraP2, band interpolation and Boltzmann transport, 5 runs (20 atoms, 12 bands): from 4 s (45 irreducible k-points) to 15 s (1,368 irreducible k-points) on 4 vCPUs, summing to 35 s."]}}], "notes_on_the_results": {"notes": ["The plasma frequency is 3.00 eV in the ab plane and 3.39 along c, with a root mean square of 3.13. On their own k-mesh, these sums have 0.32 states per eV and atom at the Fermi level.", "The resistivity times λ is 21.5 × 10⁻¹⁶ Ω m² in the ab plane and 19.7 along c, with a harmonic mean of 20.8."]}, "run_times": {"this_property": ["r²SCAN single point with band energies, 21 runs (20 atoms, 392 k-points, spin-polarised): from 28 s (bands at 45 k-points) to 1.9 min (bands at 459 k-points) on 16 vCPUs (AMD EPYC), summing to 30 min.", "BoltzTraP2, band interpolation and Boltzmann transport, 5 runs (20 atoms, 12 bands): from 4 s (45 irreducible k-points) to 16 s (1,368 irreducible k-points) on 4 vCPUs (Intel Xeon), summing to 36 s.", "BoltzTraP2, band interpolation and Boltzmann transport (20 atoms, 12 bands, 3,672 irreducible k-points): 2.4 min on 32 vCPUs (AMD EPYC).", "Together these used 9.5 vCPU-hours."]}}